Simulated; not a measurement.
{"formula": "K2Ca(CO3)2", "space_group": "R-3m", "property": "the elastic constants, and the bulk, shear and Young's moduli", "method": {"name": "small strains, starting from the crystal as relaxed in RPBE", "program": "our DFT code", "run_in": "RPBE", "as_run": ["Our DFT code strained the relaxed crystal, in RPBE."], "by_quantity": ["bulk modulus: RPBE, Hill's mean"], "in_general": "The cell is strained slightly along each independent direction, its atoms are relaxed, and the elastic constants are read from the stresses, in the ground state's own method and magnetic order. The moduli are Hill's means for a dense polycrystal at 0 K. They say how a perfect crystal gives at first, and nothing of when it yields or breaks. Our DFT code, VASP or ABINIT gives the forces and stresses, and our own scripts fit the constants to them. Outside our DFT code they also relax the atoms, and they correct VASP's stress for its cutoff."}, "notes": ["Our DFT code strained the relaxed crystal, in RPBE."], "caution": "Some of these results are doubtful; see the notes after them.", "structure": {"cell": {"a": 5.523, "c": 19.509}, "sites": [["K", "6c", 0, 0, 0.2148], ["Ca", "3a", 0, 0, 0], ["C", "6c", 0, 0, 0.4078], ["O", "18h", 0.1364, 0.8636, 0.5916]], "relaxed_in": "RPBE", "starting_structure": "a measured one from the Crystallography Open Database"}, "values": {"bulk_modulus_in_GPa": 28, "shear_modulus_in_GPa": 16, "Young's_modulus_in_GPa": 41}, "notes_on_the_results": {"notes": ["Elastic constants in GPa (atoms relaxed under strains of about 1%, x along a and y in the plane of a and b): C₁₁ = 86.8, C₁₂ = 22.4, C₁₃ = 9.9, C₃₃ = 28.8, C₄₄ = 8.9, C₁₄ = −7.3.", "A polycrystal, by Hill's mean: bulk modulus 27.5 GPa, shear modulus 16.3 GPa, Young's modulus 40.9 GPa, Poisson's ratio 0.25. The crystal is so anisotropic that the mean is only a rough guide, since Reuss's and Voigt's bounds put the bulk modulus between 23.2 and 31.9 GPa and the shear modulus between 11.9 and 20.7 GPa."]}, "run_times": {"this_calculation": ["Our DFT code, RPBE relaxation in a fixed cell for the elastic constants, 2 runs (11 atoms, 128 k-points, 6 steps): 6 to 9 s each on 16 vCPUs.", "Our DFT code, RPBE relaxation in a fixed cell for the elastic constants, 3 runs (11 atoms, 128 k-points): from 4 s (1 step) to 12 s (6 steps) on 4 vCPUs (AMD EPYC), summing to 28 s.", "Together these used 5.9 vCPU-minutes."]}}